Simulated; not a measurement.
{"formula": "V12Ga3P", "space_group": "Pmmm", "property": "orbital make-up of the electronic states", "method": {"name": "r²SCAN, with Löwdin's projections of the states", "program": "our DFT code", "known_error": "In our tests on 61 crystals, our DFT code and VASP agreed within 0.05 eV on a centre and 1 point on a share nine times in ten, but another choice of orbitals often changes a share by 10 to 60% of itself, and typically moves a centre by 0.1 eV, or by 0.3 for an early metal's d and 0.7 for a metal's p."}, "notes": ["Our DFT code projects the states on free atoms' orbitals, made orthogonal by Löwdin's method, and our own script averages over energy, so counts and shares are approximate.", "A shell's centre is the mean energy of the middle 80% of its filled states, over all its element's atoms, and its marks are the means around their 10% and 90% points. Its count includes its share of the bonds, so a formally empty shell has one too.", "Energies are from the Fermi level, and states are counted down to −17 eV. A shell may have gaps between its marks, so its centre is a mean and needn't be a level. Weight in a distant band can pull a mark far out, and the centre too.", "Densities of states are of both spins, and are converged to about 5%, except beside narrow peaks and in dips. Those at the Fermi level are averaged over about 0.1 eV, so beside a steep edge they take in its tail.", "The rest of the states lies in shells that aren't named, such as most elements' outer s, or in no orbital, as between the atoms. Most metals' empty p shells aren't projected on, so their neighbours' counts and shares take in part of that weight.", "The remaining notes are on the crystal's structure and ground state.", "r²SCAN can give a metal moments that are too large, or that the real one lacks, and can choose the wrong order."], "caution": "The crystal's structure or ground state is in some doubt; see the notes after the results.", "values": {"filled_shells": {"V 3d": {"electrons_per_atom": 4.0, "centre_eV": -1.54, "lower_mark_eV": -3.7, "upper_mark_eV": -0.3}, "Ga 4s": {"electrons_per_atom": 1.2, "centre_eV": -7.35, "lower_mark_eV": -8.4, "upper_mark_eV": -4.4}, "Ga 4p": {"electrons_per_atom": 2.8, "centre_eV": -2.83, "lower_mark_eV": -4.8, "upper_mark_eV": -0.9}, "P 3p": {"electrons_per_atom": 3.8, "centre_eV": -4.91, "lower_mark_eV": -5.7, "upper_mark_eV": -2.4}}, "states_at_the_fermi_level_per_eV_per_atom": 1.07, "mean_states_per_eV_per_atom_in_ranges_from_the_fermi_level": {"−1.5 to 0 eV": 1.12, "−0.3 to 0 eV": 1.17, "0 to 0.3 eV": 0.92, "0 to 1.5 eV": 0.7}, "shares_at_the_fermi_level_percent": {"V 3d": 86, "Ga 4p": 5, "P 3p": 1, "the rest": 8}, "states_at_the_fermi_level_per_eV_per_atom_of_its_element": {"V 3d": 1.22, "Ga 4s": 0.021, "Ga 4p": 0.29, "P 3p": 0.11}}, "structure": {"cell": {"a": 4.727, "b": 4.729, "c": 9.521}, "sites": [["V", "2i", 0.249, 0, 0], ["V", "2j", 0.2592, 0, 0.5], ["V", "2r", 0, 0.5, 0.1257], ["V", "2r", 0, 0.5, 0.3782], ["V", "4v", 0.5, 0.2551, 0.2611], ["Ga", "1f", 0.5, 0.5, 0], ["Ga", "2q", 0, 0, 0.2529], ["P", "1h", 0.5, 0.5, 0.5]], "relaxed_in": "r²SCAN", "starting_structure": "a calculated one from the Alexandria database"}, "ground_state": {"method": "r²SCAN", "program": "our DFT code", "energy_above_hull_meV_per_atom": 46, "magnetic_order": "antiferromagnetic", "kind_of_order_is_decided_in_this_method": false}, "notes_on_the_results": {"notes": ["Within 1.5 eV of the Fermi level the density of states, per eV and atom and averaged over about 0.1 eV, is highest (1.38) at the lower end of that range. Within 1.5 eV of the Fermi level it is lowest (0.46) at +0.50 eV.", "The remaining notes are on the crystal's structure and ground state.", "The magnetic order is undecided, since the lowest states are too close to rank with confidence.", "In its magnetic order, a distortion strains the crystal by up to 0.4% and shifts atoms by up to 0.07 Å, which is averaged out in the structure that is given."]}, "run_times": {"this_property": ["Our DFT code, r²SCAN single point with density of states (16 atoms, 256 k-points, 1,372-point k-mesh for the density of states, spin-polarised): 9.2 min on 16 vCPUs (Intel Xeon)."]}}